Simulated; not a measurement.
{"series": "Core levels of the products of the adsorption of fluorinating gases on bare bixbyite In₂O₃(111)", "what_changes": "the gas", "about": "These values are gathered from the members' own records, and the series may have further members that aren't given here. A pair of members is compared in the methods that have both. The methods disagree on it if two put it in opposite orders, each by more than any stated margin, and it's otherwise too close to tell if one is within that margin. Signs are counted likewise. A percentage is null where the mean size is within the margin. Agreement between methods doesn't show that they're right.", "quantities": [{"quantity": "F 1s binding energy from the clean face's vacuum level, in eV", "methods_and_checks": ["Plane-wave PAW DFT in VASP 6.6.1, as the difference of total energies with and without a core hole, corrected on a surface for the hole's periodic images. Each functional takes the same structure, which r²SCAN+rVV10 in our DFT code relaxed, mostly from a learned potential's proposal. Each element's binding energies are tied to one measured line, so the functionals' agreement on their size shows little, and it's their changes between members that test them. The runs have a frozen core, and on our test molecules r²SCAN's 2p shifts of Al, Si, P and S were on average 6 to 7% larger than all-electron PySCF's, by up to 0.6 eV, and some metals' were off by as large a share or more. A small shift whose initial- and final-state parts nearly cancel can be off by a larger one. A member with unlike atoms of an element gives the sort that its note names. Unless the quantity names an element, that atom can be of another element from one member to the next, as the one that binds comes first. Outside metals each face has its own zero, its vacuum level, so a change of binding energy between faces includes that of their potentials, and spectra wouldn't show it as it stands. Members can differ in their site and coverage, and their own records have the known errors."], "members": [{"member": "HF", "note": "1s of F, bonded to 2 In of the surface; its sort is unchecked against measurements", "r²SCAN": 688.73, "HSE06": 688.62, "PBEsol": 688.69}, {"member": "F2", "note": "1s of F, bonded to 3 In of the surface; its sort is unchecked against measurements", "r²SCAN": 690.53, "HSE06": 690.44, "PBEsol": 690.39}, {"member": "NF3", "note": "1s of F, bonded to 2 In of the surface; the mean of 2 at 688.94 and 1 at 689.66 in r²SCAN; its sort is unchecked against measurements", "r²SCAN": 689.18, "HSE06": 689.07, "PBEsol": 689.13}, {"member": "ClF3", "note": "1s of F, bonded to 3 In of the surface; its sort is unchecked against measurements", "r²SCAN": 689.66, "HSE06": 689.55, "PBEsol": 689.57}, {"member": "XeF2", "note": "1s of F, bonded to 2 In of the surface; its sort is unchecked against measurements", "r²SCAN": 688.65, "HSE06": 688.53, "PBEsol": 688.61}], "agreement": {"margin": 0.1, "all methods": {"on_each_member's_sign": {"agree": 5, "disagree": 0}, "on_each_pair's_order": {"agree": 9, "disagree": 0, "too_close_to_tell": 1}}, "HSE06 against r²SCAN": {"on_each_member's_sign": {"agree": 5, "disagree": 0}, "on_each_pair's_order": {"agree": 9, "disagree": 0, "too_close_to_tell": 1}, "mean_difference": -0.108, "mean_absolute_difference_as_percent_of_the_mean_size": 0.0, "mean_absolute_difference_in_changes_between_members_as_percent_of_their_mean_size": 1.3}, "PBEsol against r²SCAN": {"on_each_member's_sign": {"agree": 5, "disagree": 0}, "on_each_pair's_order": {"agree": 9, "disagree": 0, "too_close_to_tell": 1}, "mean_difference": -0.072, "mean_absolute_difference_as_percent_of_the_mean_size": 0.0, "mean_absolute_difference_in_changes_between_members_as_percent_of_their_mean_size": 5.3}}}, {"quantity": "shift of the named atom's line from the free molecule's, in eV", "methods_and_checks": ["Plane-wave PAW DFT in VASP 6.6.1, as the difference of total energies with and without a core hole, corrected on a surface for the hole's periodic images. Each functional takes the same structure, which r²SCAN+rVV10 in our DFT code relaxed, mostly from a learned potential's proposal. Each element's binding energies are tied to one measured line, so the functionals' agreement on their size shows little, and it's their changes between members that test them. The runs have a frozen core, and on our test molecules r²SCAN's 2p shifts of Al, Si, P and S were on average 6 to 7% larger than all-electron PySCF's, by up to 0.6 eV, and some metals' were off by as large a share or more. A small shift whose initial- and final-state parts nearly cancel can be off by a larger one. A member with unlike atoms of an element gives the sort that its note names. Unless the quantity names an element, that atom can be of another element from one member to the next, as the one that binds comes first. Outside metals each face has its own zero, its vacuum level, so a change of binding energy between faces includes that of their potentials, and spectra wouldn't show it as it stands. Members can differ in their site and coverage, and their own records have the known errors."], "members": [{"member": "HF", "note": "1s of F, bonded to 2 In of the surface; counted from free HF's F bonded to H; its sort is unchecked against measurements", "r²SCAN": -5.58, "HSE06": -5.7, "PBEsol": -5.62}, {"member": "F2", "note": "1s of F, bonded to 3 In of the surface; counted from free F2's F bonded to F; its sort is unchecked against measurements", "r²SCAN": -6.21, "HSE06": -6.29, "PBEsol": -6.45}, {"member": "NF3", "note": "1s of F, bonded to 2 In of the surface; the mean of 2 at -5.86 and 1 at -5.13 in r²SCAN; counted from free NF3's F bonded to N; its sort is unchecked against measurements", "r²SCAN": -5.62, "HSE06": -5.78, "PBEsol": -5.64}, {"member": "ClF3", "note": "2p3/2 of Cl in ClF, bonded to F, and to O of the surface; counted from free ClF3's Cl bonded to 3 F; its own record has a doubt; its sort is unchecked against measurements. Its energy was slow to settle, probably as electrons drifted into a level that the hole pulls down, so every functional's value may include some or all of that transfer.", "r²SCAN": -3.82, "HSE06": -3.55, "PBEsol": -3.68}], "agreement": {"margin": 0.1, "all methods": {"on_each_member's_sign": {"agree": 4, "disagree": 0}, "on_each_pair's_order": {"agree": 5, "disagree": 0, "too_close_to_tell": 1}}, "HSE06 against r²SCAN": {"on_each_member's_sign": {"agree": 4, "disagree": 0}, "on_each_pair's_order": {"agree": 5, "disagree": 0, "too_close_to_tell": 1}, "mean_difference": -0.0225, "mean_absolute_difference_as_percent_of_the_mean_size": 3.0, "mean_absolute_difference_in_changes_between_members_as_percent_of_their_mean_size": 18.4}, "PBEsol against r²SCAN": {"on_each_member's_sign": {"agree": 4, "disagree": 0}, "on_each_pair's_order": {"agree": 5, "disagree": 0, "too_close_to_tell": 1}, "mean_difference": -0.04, "mean_absolute_difference_as_percent_of_the_mean_size": 2.1, "mean_absolute_difference_in_changes_between_members_as_percent_of_their_mean_size": 16.1}}}, {"quantity": "shift from the substrate's own line, of a surface atom that the species has changed, in eV", "methods_and_checks": ["Plane-wave PAW DFT in VASP 6.6.1, as the difference of total energies with and without a core hole, corrected on a surface for the hole's periodic images. Each functional takes the same structure, which r²SCAN+rVV10 in our DFT code relaxed, mostly from a learned potential's proposal. Each element's binding energies are tied to one measured line, so the functionals' agreement on their size shows little, and it's their changes between members that test them. The runs have a frozen core, and on our test molecules r²SCAN's 2p shifts of Al, Si, P and S were on average 6 to 7% larger than all-electron PySCF's, by up to 0.6 eV, and some metals' were off by as large a share or more. A small shift whose initial- and final-state parts nearly cancel can be off by a larger one. A member with unlike atoms of an element gives the sort that its note names. Unless the quantity names an element, that atom can be of another element from one member to the next, as the one that binds comes first. Outside metals each face has its own zero, its vacuum level, so a change of binding energy between faces includes that of their potentials, and spectra wouldn't show it as it stands. Members can differ in their site and coverage, and their own records have the known errors."], "members": [{"member": "HF", "note": "3d5/2 of surface In bonded to 5 O, and to F of the species; its sort is unchecked against measurements", "r²SCAN": 0.21, "HSE06": 0.22, "PBEsol": 0.21}, {"member": "F2", "note": "3d5/2 of surface In bonded to 4 O, and to 2 F of the species; its sort is unchecked against measurements", "r²SCAN": 0.68, "HSE06": 0.73, "PBEsol": 0.6}, {"member": "NF3", "note": "3d5/2 of surface In bonded to 4 O, and to F of the species; its sort is unchecked against measurements", "r²SCAN": 0.37, "HSE06": 0.38, "PBEsol": 0.36}, {"member": "ClF3", "note": "3d5/2 of surface In bonded to 5 O, and to F of the species; its sort is unchecked against measurements", "r²SCAN": 0.12, "HSE06": 0.11, "PBEsol": 0.12}, {"member": "XeF2", "note": "3d5/2 of surface In bonded to 5 O, and to F of the species; its sort is unchecked against measurements", "r²SCAN": 0.16, "HSE06": 0.17, "PBEsol": 0.15}], "agreement": {"margin": 0.1, "all methods": {"on_each_member's_sign": {"agree": 5, "disagree": 0}, "on_each_pair's_order": {"agree": 7, "disagree": 0, "too_close_to_tell": 3}}, "HSE06 against r²SCAN": {"on_each_member's_sign": {"agree": 5, "disagree": 0}, "on_each_pair's_order": {"agree": 7, "disagree": 0, "too_close_to_tell": 3}, "mean_difference": 0.014, "mean_absolute_difference_as_percent_of_the_mean_size": 5.8, "mean_absolute_difference_in_changes_between_members_as_percent_of_their_mean_size": 9.0}, "PBEsol against r²SCAN": {"on_each_member's_sign": {"agree": 5, "disagree": 0}, "on_each_pair's_order": {"agree": 7, "disagree": 0, "too_close_to_tell": 3}, "mean_difference": -0.02, "mean_absolute_difference_as_percent_of_the_mean_size": 6.5, "mean_absolute_difference_in_changes_between_members_as_percent_of_their_mean_size": 12.8}}}]}